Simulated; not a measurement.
{"formula": "Sr2Pd2Ge", "space_group": "Fdd2", "property": "orbital make-up of the electronic states", "method": {"name": "r²SCAN, with Löwdin's projections of the states", "program": "our DFT code", "known_error": "In our tests on 61 crystals, our DFT code and VASP agreed within 0.05 eV on a centre and 1 point on a share nine times in ten, but another choice of orbitals often changes a share by 10 to 60% of itself, and typically moves a centre by 0.1 eV, or by 0.3 for an early metal's d and 0.7 for a metal's p."}, "notes": ["Our DFT code projects the states on free atoms' orbitals, made orthogonal by Löwdin's method, and our own script averages over energy, so counts and shares are approximate.", "A shell's centre is the mean energy of the middle 80% of its filled states, over all its element's atoms, and its marks are the means around their 10% and 90% points. Its count includes its share of the bonds, so a formally empty shell has one too.", "Energies are from the Fermi level, and states are counted down to −12 eV, or −17 for Ge 4s and Ge 4p. A shell may have gaps between its marks, so its centre is a mean and needn't be a level. Weight in a distant band can pull a mark far out, and the centre too.", "Densities of states are of both spins, and are converged to about 5%, except beside narrow peaks and in dips. Those at the Fermi level are averaged over about 0.1 eV, so beside a steep edge they take in its tail.", "The rest of the states lies in shells that aren't named, such as most elements' outer s, or in no orbital, as between the atoms. Most metals' empty p shells aren't projected on, so their neighbours' counts and shares take in part of that weight.", "The empty d shell of Sr is projected on for the shares, and not for the counts.", "The d shell of Sr is wide enough to take in part of the neighbours' states, so its weight at the Fermi level can be too high."], "values": {"filled_shells": {"Pd 4d": {"electrons_per_atom": 9.5, "centre_eV": -3.33, "lower_mark_eV": -4.3, "upper_mark_eV": -2.3}, "Ge 4s": {"electrons_per_atom": 1.6, "centre_eV": -8.87, "lower_mark_eV": -9.5, "upper_mark_eV": -4.1}, "Ge 4p": {"electrons_per_atom": 3.6, "centre_eV": -2.69, "lower_mark_eV": -4.8, "upper_mark_eV": -0.7}}, "states_at_the_fermi_level_per_eV_per_atom": 0.1, "mean_states_per_eV_per_atom_in_ranges_from_the_fermi_level": {"−1.5 to 0 eV": 0.4, "−0.3 to 0 eV": 0.11, "0 to 0.3 eV": 0.55, "0 to 1.5 eV": 0.6}, "shares_at_the_fermi_level_percent": {"Sr 4d": 42, "Ge 4p": 20, "Pd 4d": 15, "Ge 4s": 2, "the rest": 21}, "states_at_the_fermi_level_per_eV_per_atom_of_its_element": {"Sr 4d": 0.1, "Pd 4d": 0.038, "Ge 4s": 0.008, "Ge 4p": 0.1}}, "structure": {"cell": {"a": 10.353, "b": 15.76, "c": 5.863}, "sites": [["Sr", "16b", 0.0834, 0.2025, 0], ["Pd", "16b", 0.0911, 0.1268, 0.4974], ["Ge", "8a", 0, 0, 0.2716]], "relaxed_in": "r²SCAN", "starting_structure": "a calculated one, made by putting other elements into a structure from the Materials Project or the Crystallography Open Database and relaxing it with the learned potential PET-OMat"}, "ground_state": {"method": "r²SCAN", "program": "our DFT code", "energy_above_hull_meV_per_atom": 0, "magnetic_order": "none"}, "notes_on_the_results": {"notes": ["Within 1.5 eV of the Fermi level the density of states, per eV and atom and averaged over about 0.1 eV, is highest (0.88) at +0.30 eV. Within 1.5 eV of the Fermi level it is lowest (0.076) at −0.05 eV."]}, "run_times": {"this_property": ["Our DFT code, r²SCAN single point with density of states, 2 runs (10 atoms, 8×8×8 k-mesh, 14×14×14 k-mesh for the density of states): 95 s to 1.7 min each on 16 vCPUs (AMD EPYC).", "Of these, the runs added for the analysis of the shells (methods run: r²SCAN) used 25 vCPU-minutes.", "Of these, the runs added for the analysis of the Fermi level (methods run: r²SCAN) used 27 vCPU-minutes.", "A calculation may also rest on runs that weren't added for it."]}}